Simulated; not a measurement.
{"material": "an amorphous solid of 65.0% TeO₂, 15.0% Li₂O, 20.0% ZnO by moles", "nominal_atomic_percent": {"Li": 10.71, "O": 58.93, "Te": 23.21, "Zn": 7.14}, "how_its_cells_were_made": "The learned potential PET-MAD-S 1.6 cooled 6 melts of about 99 atoms (starting temperature 3400 to 3700 K) at 94 to 100 K/ps, with its pressure corrected to DFT's, to 45% of their starting temperature, and then to 300 K in a few ps. VASP, in r²SCAN+rVV10 without spin, then relaxed each glass's atoms and volume at 0 K. Springs kept the hot anions from pairing. So fast a quench leaves more disorder than a real glass has, and the composition may really crystallise or unmix.", "cell": "Number 3 of 6. One cell's values scatter about the glass's.", "atoms_in_the_cell": {"Li": 10, "O": 58, "Te": 23, "Zn": 7}, "structure": {"method": "A learned potential's quench, last relaxed in r²SCAN+rVV10 by our DFT code.", "cubic_cell_side_angstrom": 11.382, "positions_angstrom": {"Li": [[3.53, 1.91, 4.32], [0.78, 6.28, 9.58], [9.32, 5.47, 1.05], [8.15, 4.05, 5.79], [6.95, 7.82, 6.69], [10.62, 5.39, 3.58], [0.96, 8.71, 5.64], [4.03, 11.1, 2.62], [8.12, 7.16, 3.64], [6.12, 2.36, 3.71]], "O": [[4.79, 5.0, 7.48], [8.4, 8.11, 5.22], [5.14, 7.38, 5.96], [0.95, 10.02, 10.66], [6.25, 8.97, 10.58], [0.34, 2.2, 6.58], [1.7, 7.93, 8.83], [1.04, 6.22, 3.16], [3.28, 1.22, 0.05], [0.43, 10.69, 6.19], [9.05, 2.88, 0.18], [4.53, 8.26, 8.48], [5.23, 0.21, 8.84], [11.09, 4.44, 1.6], [1.05, 6.58, 0.27], [9.19, 4.16, 4.17], [9.46, 10.21, 9.34], [6.12, 6.51, 9.88], [9.27, 9.47, 0.56], [8.46, 1.32, 9.42], [1.54, 3.66, 11.1], [0.31, 1.12, 1.14], [6.22, 9.69, 6.7], [1.68, 4.35, 8.33], [9.18, 5.74, 10.53], [10.75, 5.7, 8.03], [4.59, 1.45, 2.77], [4.36, 1.53, 6.05], [7.53, 4.8, 1.49], [7.09, 0.77, 6.89], [9.44, 7.18, 2.22], [7.25, 5.69, 6.25], [10.79, 2.81, 9.64], [10.65, 8.28, 6.74], [2.96, 9.67, 6.35], [9.18, 9.88, 3.17], [9.29, 3.11, 7.19], [2.41, 0.45, 4.65], [5.26, 3.89, 2.84], [9.43, 1.35, 4.96], [6.52, 6.21, 3.67], [4.39, 9.5, 3.69], [3.74, 6.63, 3.37], [6.57, 3.04, 5.46], [2.09, 7.17, 5.76], [10.71, 7.82, 9.84], [3.74, 5.76, 9.98], [11.06, 8.61, 4.2], [3.91, 3.12, 9.43], [2.03, 2.42, 2.91], [5.65, 2.33, 0.33], [0.29, 5.08, 5.38], [7.36, 11.24, 11.28], [4.96, 10.7, 0.88], [2.14, 10.92, 2.18], [5.24, 8.04, 1.57], [8.47, 7.31, 8.08], [7.78, 1.99, 2.82]], "Te": [[8.8, 7.44, 10.0], [2.02, 2.9, 9.42], [3.61, 8.28, 2.51], [1.04, 0.83, 2.99], [6.74, 10.71, 8.15], [5.79, 2.24, 6.95], [9.26, 11.26, 10.85], [6.52, 9.69, 0.93], [1.45, 5.19, 1.35], [10.04, 1.43, 6.8], [2.14, 0.02, 6.45], [5.87, 5.47, 2.05], [10.37, 8.79, 2.08], [9.47, 2.51, 3.4], [5.17, 4.72, 9.3], [9.75, 6.6, 6.75], [8.95, 3.16, 9.64], [4.62, 7.68, 10.22], [9.66, 9.5, 5.11], [5.56, 5.63, 5.52], [1.99, 5.62, 4.74], [3.99, 2.54, 1.38], [0.37, 9.25, 9.04]], "Zn": [[0.16, 4.12, 7.12], [11.12, 2.82, 0.38], [4.73, 9.26, 5.56], [3.02, 7.84, 7.37], [7.33, 2.85, 1.1], [1.79, 11.37, 0.26], [5.11, 0.65, 10.73]]}}, "density": {"method": "The volume that VASP's r²SCAN+rVV10 gave after the learned potential's quench.", "known_error": "It was 4% from the measured density (root mean square) in 45 oxide glasses and dense films.", "g_per_cm3": 4.94}, "thermal_conductivity": {"method": "Calculated by the harmonic theory of Allen and Feldman, in r²SCAN+rVV10 without spin, by our plane-wave PAW DFT code. That relaxed the cell's atoms again at its volume, to 0.003 eV/Å, and found its force constants by perturbation theory, at 500 eV and Γ. They were interpolated to 4×4×4 wavevectors, with the long-ranged forces of the Born charges. A mode's diffusivity sums its couplings to the others by the heat flux, and we gave that sum's delta function a Gaussian's standard deviation of 0.96 meV, which is four spacings of the lower half of the modes. The modes have Bose–Einstein statistics, and the structure is frozen at every temperature. Anharmonicity, the long free paths of sound waves, any electrons' heat and a film's interfaces are left out.", "known_error": "It usually reads low, and it failed its check on films. For about 55 bulk oxide glasses at room temperature, it gave a median 0.8 of the measured value, and 0.65 to 1.1 for eight in ten. About a quarter of those were measured as diffusivities, which we multiplied by our own heat capacities. For 19 oxide and nitride films the median was 0.8 too, but that range was 0.5 to 1.6, and it predicted the changes between one laboratory's films no better than assuming none. In–Zn and In–Ga–Zn oxides read 0.45 to 0.75, and no oxide of Hf or Zr could be checked. Other temperatures are nearly unchecked, and the cold values can be much lower still, as Si₃N₄'s was at 100 K.", "cautions": ["Some of these results are doubtful; see the notes after them."], "at_300_k_w_per_m_k": 0.474, "along_x_y_and_z_at_300_k_w_per_m_k": [0.441, 0.441, 0.54], "by_temperature_w_per_m_k": {"100 K": 0.282, "150 K": 0.358, "200 K": 0.41, "250 K": 0.447, "300 K": 0.474, "400 K": 0.508, "500 K": 0.527, "600 K": 0.538}, "notes_on_the_results": {"cautions": ["In this cell, some interpolated modes away from Γ are imaginary, and are left out."]}}, "dielectric_response": {"method": "Perturbation theory in r²SCAN+rVV10 by our DFT code, on a shifted 2×2×2 mesh, with the ions' part from the harmonic modes at Γ. One soft mode can dominate that part in a cell.", "known_error": "These weren't themselves checked against measurements. In 356 oxide cells both constants were a median 2% above those of a method in VASP, whose static constant erred by about 25% against measured oxides. That one was 1.6 to 1.8 times too high for five of nine films with much La or Zr, and only 0.4 to 0.6 of the four highest measured constants, those of Nb₂O₅, SrTa₂O₆, LaLuO₃ and a bismuth borate.", "electronic_dielectric_constant": 3.89, "static_dielectric_constant": 13.6, "mean_born_charges_e": {"Li": 1.13, "O": -1.92, "Te": 3.64, "Zn": 2.32}}, "run_times": ["r²SCAN+rVV10 relaxation, perturbation theory with a field and Allen–Feldman sums in our DFT code (98 atoms): 735 s on 16 vCPUs (AMD EPYC)."]}